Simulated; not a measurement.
{"formula": "HfNb3Fe8", "space_group": "P3m1", "property": "magnetic moments under pressure", "method": {"name": "r²SCAN, from cells of slightly less and more volume with the shape and atoms relaxed, at 0 K", "program": "dft", "known_error": "In our tests of r²SCAN on three strongly magnetic metals, the net moment's fall with pressure was within 12% of the measured one in two of them, but three times too small in YFe₂, and in 29 crystals whose d ln m/d ln V was 1 or more, another meta-GGA found no magnetic order in half, and typically differed by a factor of two in the rest."}, "notes": ["The values leave out spin–orbit coupling.", "The remaining notes are on the crystal's structure and ground state.", "r²SCAN puts the magnetic metals Cr, Fe and Co too low in energy beside many of their compounds, so one that has been made can seem unstable, most of all where that element is among its competing phases.", "A non-collinear magnetic order, of which none was calculated, may be lower.", "r²SCAN can give a metal moments that are too large, or that the real one lacks, and can choose the wrong order."], "structure": {"cell": {"a": 4.908, "c": 8.009}, "sites": [["Hf", "1a", 0, 0, 0], ["Nb", "1a", 0, 0, 0.3858], ["Nb", "1b", "1/3", "2/3", 0.4958], ["Nb", "1b", "1/3", "2/3", 0.8747], ["Fe", "1c", "2/3", "1/3", 0.4376], ["Fe", "1c", "2/3", "1/3", 0.9385], ["Fe", "3d", 0.4982, 0.5018, 0.1888], ["Fe", "3d", 0.8351, 0.1649, 0.6877]], "relaxed_in": "r²SCAN", "starting_structure": "a calculated one from the Alexandria database"}, "values": {"log_moment_slope_with_log_volume": 1.23, "hydrostatic_bulk_modulus_GPa": 166}, "ground_state": {"method": "r²SCAN", "program": "dft", "energy_above_hull_meV_per_atom": 9, "magnetic_order": "ferrimagnetic"}, "notes_on_the_results": {"notes": ["With 2% less and more volume (steps of 0.02 in ln V), and the shape and atoms relaxed, in the same magnetic order, the pressure changes by +3.47 and −3.18 GPa, which is a bulk modulus of 166 GPa. Each 1% of volume changes a by 0.33% and c by 0.34%.", "The integral of the spin density's size, which is 2.01 μB per atom, changes by −2.51% when squeezed and by +2.43% when stretched, so d ln m/d ln V is 1.23. The net moment changes by −0.263 and +0.259 μB per formula unit."]}, "run_times": {"this_property": ["r²SCAN relaxation in a fixed cell, 5 runs (12 atoms, 600 k-points, spin-polarised): from 33 s to 1.7 min (both of those: 2 steps) on 16 vCPUs, summing to 4.8 min."]}}